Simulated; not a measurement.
{"formula": "Mn7O12", "space_group": "Im-3", "property": "magnetic moments under pressure", "method": {"name": "r²SCAN+U (U = 1.7 eV on Mn), from cells of slightly less and more volume with the shape and atoms relaxed, at 0 K", "program": "dft", "known_error": "In our tests of r²SCAN on three strongly magnetic metals, the net moment's fall with pressure was within 12% of the measured one in two of them, but three times too small in YFe₂, and in 29 crystals whose d ln m/d ln V was 1 or more, another meta-GGA found no magnetic order in half, and typically differed by a factor of two in the rest."}, "notes": ["The remaining notes are on the crystal's structure and ground state.", "r²SCAN+U can choose the wrong magnetic order, or give one to a crystal that really has none."], "caution": "The crystal's structure or ground state is in some doubt; see the notes after the results.", "structure": {"cell": {"a": 7.247}, "sites": [["Mn", "6b", 0, 0.5, 0.5], ["Mn", "8c", 0.25, 0.25, 0.25], ["O", "24g", 0, 0.1881, 0.3148]], "relaxed_in": "r²SCAN+U (U = 1.7 eV on Mn)", "starting_structure": "a calculated one from the Materials Project"}, "values": {"log_moment_slope_with_log_volume": 0.46, "hydrostatic_bulk_modulus_GPa": 206}, "ground_state": {"method": "r²SCAN+U", "program": "dft", "energy_above_hull_meV_per_atom": 41, "magnetic_order": "ferromagnetic", "kind_of_order_is_decided_in_this_method": false}, "notes_on_the_results": {"notes": ["With 2% less and more volume (steps of 0.02 in ln V), and the shape and atoms relaxed, in the same magnetic order, the pressure changes by +4.33 and −3.90 GPa, which is a bulk modulus of 206 GPa.", "The integral of the spin density's size, which is 1.42 μB per atom, changes by −0.88% when squeezed and by +0.97% when stretched, so d ln m/d ln V is 0.46. The net moment doesn't change.", "The remaining notes are on the crystal's structure and ground state.", "The crystal comes out as a metal with its U, which suits insulators: a U favours moments, and an order of charges or orbitals that would open a gap can be missed."]}, "run_times": {"this_property": ["r²SCAN+U relaxation in a fixed cell, 3 runs (19 atoms, 8×8×8 k-mesh, spin-polarised, 3 steps): 26 to 37 s each on 16 vCPUs (Intel Xeon), summing to 94 s."]}}